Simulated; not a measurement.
{"property": "core-level binding energies and their shifts (XPS)", "surface": "bare GaAs(110)", "species": "WF6 (tungsten hexafluoride), adsorbed whole. Its W is bonded to 1 As of the surface.", "structure_from": "r²SCAN+rVV10 in our DFT code relaxed it, after a search with a learned potential. It's the lowest structure found in which the adsorbate stays whole, and its reactions, which may lead lower, weren't searched for. In that functional it lies at -0.58 eV from the clean slab and the free adsorbate.", "series": ["Core levels after adsorption of compounds of W on bare GaAs(110), changing the ligands", "Core levels after adsorption of the compounds MF6 on bare GaAs(110), changing the central atom M", "Core levels after adsorption of WF6 on the bare (110) faces of zinc-blende semiconductors, changing the compound"], "slab": "The slab was cut from the bulk crystal, with 5 atomic layers and a bare, relaxed back. The lowest 2 are held. Here its cell has 30 Ga, 30 As, W and 6 F in all, on 1.35 nm², which makes 0.74 of the added species per nm².", "definition": "A binding energy is the energy that takes one electron out of that atom's core shell, with the other electrons relaxed and the nuclei held, as in the main line of an X-ray photoelectron spectrum (XPS). It counts from the clean face's vacuum level, with the substrate's own lines held where they are on the clean face, as spectra are aligned in practice. A measured spectrum counts from the sample's Fermi level, and so lies several eV lower, so it's the distances between the lines here, the substrate's included, that compare with one. A shift is this line less the other, so that a positive one is a higher binding energy. Its initial-state part is the change in the depth of the shell's Kohn–Sham level without a hole, and its final-state part is the rest, which is negative where the hole is better screened. Satellites, multiplets and vibrations are left out.", "method": "Plane-wave PAW DFT in VASP 6.6.1, in r²SCAN, HSE06 and PBEsol, all on that one structure, with a cutoff of 450 eV, real-space projectors, Gaussian smearing of 0.05 eV, a shifted 2×2 mesh, and the Coulomb kernel cut off across the vacuum. The PAW files are Ga_d, As_GW, W_sv_GW and F. Each energy is the difference of two self-consistent total energies, with and without the hole (ΔSCF). The hole is spherical and has no spin, and the rest of the core is frozen. The runs have no spin. The electron leaves the slab. Our own classical correction turns the thin slab, with a hole in every cell, into a thick solid with one hole. It treats the hole as a charge in a layered dielectric (after Komsa and Pasquarello, Phys. Rev. Lett. 110, 095505, 2013), whose permittivity is the slab's own answer to a field in r²SCAN. With a hole the bands' fillings are held, with few or no empty bands, so VASP's warnings of too few bands and of their order are expected. The energy is minimised until a step gains under 3 meV, or for at most 16 steps (twice, if those still gain over 30), in PBEsol from the ground state's orbitals, and then in each other functional from the last one's. That aims at the state which grows out of the ground state, though where the hole pulls an empty level down, electrons can drift into it. HSE06 took one point of that mesh, plus r²SCAN's change from there to the whole mesh. Charges are Bader's, from critic2, and count the hole's own. They're only a rough guide to a shift, since a hole makes its atom's basin swell, and the border between two atoms of one element moves easily. So a species' gain of Bader electrons overstates what the hole draws from the slab, most of all where its atom is bonded to the surface. A bond here is a distance within about 0.4 Å of the sum of two covalent radii.", "scale": "The calculation gives only differences, so each functional is made to match one measured line of each element, which no shift depends on: W 4f7/2 at 31.4 eV from the Fermi level in tungsten (as given by the X-Ray Data Booklet), with HSE06 made to match r²SCAN on a smaller cell of it; F 1s at 694.31 eV in HF gas (as given by Beach, 1985); As 3d5/2 at 41.7 eV from the Fermi level in arsenic (as given by the X-Ray Data Booklet), with HSE06 made to match r²SCAN on AsH3 gas instead; Ga 2p3/2 at 1116.4 eV from the Fermi level in gallium (as given by the X-Ray Data Booklet), with HSE06 made to match r²SCAN on GaMe3 gas instead. ", "known_errors": "Our lab check was on bare and ended faces of Si, Ge, diamond and SiC, small organic molecules on Si and Ge, and bare III–V faces. r²SCAN missed 31 measured shifts between two lines of one element in one sample by 0.12 eV on average, or 25% of their mean size (HSE06 by 0.12 eV and PBEsol by 0.14 eV), and by 0.6 at most, and had the right sign in 24 of the 25 of 0.2 eV or more. It missed 6 distances between lines of unlike elements by 0.17 eV on average, or 0.06% (HSE06 by 0.16 eV and PBEsol by 0.24 eV), and by 0.3 at most. In a change of those from one species or surface to another it missed by 0.23 eV, or 25% of the changes' mean size. That met our own marks. It had no case like this one, with such a species on this sort of substrate, so these values' errors may be larger. A transition metal's own line in a compound is less sure: r²SCAN missed 6 measured shifts of Ti, Cr, Fe and Co between gases by 0.45 eV on average, or 18% (HSE06 by 0.30 eV). The scale of W, As and Ga is set in a metallic crystal, and carries over to other materials less well. On such scales r²SCAN's binding energies of gases were off from measurements by -0.1 to +0.1 eV for Sn, -1.2 to -0.3 eV for Ti, -1.1 to -0.3 eV for Cr, +0.3 to +0.4 eV for Fe and +0.2 to +0.9 eV for Co (at most 0.3%), and no other element was tested. A distance between such a line and another element's has that error too, and shifts between like compounds should be surer. On the molecules by which we chose the PAW files, r²SCAN's shifts differed on average from those of all-electron PySCF, whose whole core relaxes, by 0.07 eV for W (1%; 4 molecules; 0.03 eV in the final-state part alone), 0.03 eV for F (3%; 8 molecules; 0.01 eV in the final-state part alone), 0.07 eV for As (3%; 3 molecules; 0.03 eV in the final-state part alone) and 0.04 eV for Ga (2%; 4 molecules; 0.29 eV in the final-state part alone). In tests on a few insulators and semiconductors, a line moved by 0.03 eV on average and 0.16 at most with the holes twice as far apart, at the same coverage (21 holes, in PBEsol); by 0.03 eV on average and 0.10 at most with a thicker slab (9 holes, in PBEsol); by 0.01 eV on average and 0.08 at most with a finer k-mesh (15 holes, in PBEsol); by 0.03 eV on average and 0.13 at most with a cutoff of 600 eV and exact projectors (9 holes, in r²SCAN). Between our thin slabs of one compound, the distance of the substrate's own lines from each other varies by up to about 0.4 eV (0.7 in SrTiO₃). No shift of a surface species from a free molecule was checked against measurements, and such a one also has the error of the face's vacuum level. The lines are for this coverage, and include the field of the species in the other cells. In three PBEsol tests outside metals, a quarter of the coverage moved a line by 0.14 to 0.37 eV, or 14 to 27% of the species' change to the vacuum level. A line also depends on its structure: bonds 0.02 Å shorter moved one molecule's Hf 4f by 0.22 eV.", "substrate": {"about": "Its own lines are of a hole on one atom near the clean slab's middle, which is only 4 Å under its outermost atoms, moved by their initial-state shifts to the mean of that element's atoms there.", "binding_energy_eV": {"Ga 2p3/2": {"r²SCAN": 1121.82, "HSE06": 1121.84, "PBEsol": 1121.66}, "As 3d5/2": {"r²SCAN": 45.7, "HSE06": 45.74, "PBEsol": 45.76}}, "electronic_permittivity_in_the_slab's_middle_in_r²SCAN": 12.5, "change_of_the_vacuum_level_from_the_clean_face's_in_r²SCAN_eV": 0.48}, "lines": [{"line": "W 4f7/2", "atom": "W1", "which_is": "W in WF6, bonded to 6 F, and to As of the surface", "atoms_like_it_with_itself": 1, "bond_lengths_ang": {"F": [1.85, 1.85, 1.85, 1.86, 1.93, 1.94], "surface As": [2.83]}, "height_over_the_clean_face's_outermost_heavy_atom_ang": 2.0, "doubt": "Its energy was slow to settle, probably as electrons drifted into a level that the hole pulls down. So every functional's value may include some or all of that transfer, and a measured line may be split, or lie higher. ", "binding_energy_eV": {"r²SCAN": 41.08, "HSE06": 41.5, "PBEsol": 40.58}, "shifts": [{"from": "free WF6's W bonded to 6 F", "eV": {"r²SCAN": -4.79, "HSE06": -4.95, "PBEsol": -4.6}, "initial-state_part_in_r²SCAN_eV": -1.07, "final-state_part_in_r²SCAN_eV": -3.72}], "in_r²SCAN": {"bader_charge_without_and_with_the_hole_e": [3.17, 2.85], "species'_gain_of_bader_electrons_with_the_hole": 0.88, "correction_for_the_hole's_images_already_included_eV": 2.05}}, {"line": "F 1s", "atom": "F2", "which_is": "F in WF6, bonded to W", "atoms_like_it_with_itself": 6, "bond_lengths_ang": {"W": [1.94]}, "height_over_the_clean_face's_outermost_heavy_atom_ang": 0.8, "doubt": "Its energy was slow to settle, probably as electrons drifted into a level that the hole pulls down. So every functional's value may include some or all of that transfer, and a measured line may be split, or lie higher. ", "binding_energy_eV": {"r²SCAN": 690.11, "HSE06": 690.07, "PBEsol": 690.04}, "shifts": [{"from": "free WF6's F bonded to W", "eV": {"r²SCAN": -3.28, "HSE06": -3.38, "PBEsol": -3.3}, "initial-state_part_in_r²SCAN_eV": -1.13, "final-state_part_in_r²SCAN_eV": -2.15}], "in_r²SCAN": {"bader_charge_without_and_with_the_hole_e": [-0.69, -0.02], "species'_gain_of_bader_electrons_with_the_hole": 0.29, "range_of_the_like_atoms'_initial-state_shifts_from_this_one_eV": [-0.19, 0.23], "correction_for_the_hole's_images_already_included_eV": 2.26}}, {"line": "As 3d5/2", "atom": "As3", "which_is": "surface As bonded to 3 Ga, and to W of the species", "atoms_like_it_with_itself": 1, "bond_lengths_ang": {"Ga": [2.44, 2.44, 2.47], "species W": [2.83]}, "height_over_the_clean_face's_outermost_heavy_atom_ang": -0.2, "binding_energy_eV": {"r²SCAN": 45.92, "HSE06": 46.01, "PBEsol": 45.95}, "shifts": [{"from": "the substrate's own line", "eV": {"r²SCAN": 0.22, "HSE06": 0.27, "PBEsol": 0.19}, "initial-state_part_in_r²SCAN_eV": 0.15, "final-state_part_in_r²SCAN_eV": 0.07}], "in_r²SCAN": {"bader_charge_without_and_with_the_hole_e": [-0.61, -0.71], "correction_for_the_hole's_images_already_included_eV": 2.14}}], "agreement_of_the_functionals": {"shifts_whose_sign_they_agree_on": 3, "shifts_whose_sign_they_disagree_on": 0, "their_mean_span": "0.18 eV, or 6% of the shifts' mean size"}, "clean_face's_top_atoms'_binding_energies_in_r²SCAN_eV": ["As bonded to 3 Ga, 0.0 Å deep: 45.49"], "structure": {"about": "In Å, with z along the outward normal. The atoms with lines are numbered, and the rest of the species and the slab's nearest atoms follow.", "cell_ang": [[11.98, 0.0, 0.0], [0.0, 11.295, 0.0], [0.0, 0.0, 23.0]], "atoms": ["W1 0.00 0.00 0.00", "F2 -1.33 0.76 -1.19", "As3 0.00 -1.76 -2.22", "F 1.43 -1.16 0.25", "F -0.01 1.79 0.51", "F 1.32 0.77 -1.19", "F 0.01 -0.15 1.85", "F -1.42 -1.16 0.26", "Ga 1.95 2.66 -2.57", "Ga -1.95 2.66 -2.56", "Ga 2.12 -2.88 -2.66", "Ga -2.12 -2.89 -2.66", "Ga 0.00 -0.41 -4.29", "As 2.01 0.97 -4.29", "As -2.01 0.97 -4.29", "As 0.00 3.97 -1.99", "As 4.03 -1.63 -1.98", "As -4.04 -1.63 -1.98"]}, "run_times": ["the ground state of a slab in VASP, in PBEsol and then r²SCAN, with its answer to a field (67 atoms): 1,221 s on 16 vCPUs (AMD EPYC).", "the ground state of a slab in VASP, in PBEsol and then r²SCAN and then HSE06 (67 atoms): 1,845 s on 16 vCPUs (AMD EPYC).", "a core hole of a slab in VASP, in PBEsol and then r²SCAN, 3 runs (67 atoms): 476 to 1,146 s each on 16 vCPUs (AMD EPYC).", "a core hole of a slab in VASP, in PBEsol and then r²SCAN and then HSE06, 3 runs (67 atoms): 1,476 to 1,537 s each on 16 vCPUs (AMD EPYC, Intel Xeon)."]}